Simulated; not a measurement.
{"formula": "C4H16N2O8S2Zn", "space_group": "C2/m", "property": "relaxed structure and formation energy", "method": {"name": "r²SCAN+rVV10", "program": "dft", "known_error": "On molecular and organic crystals with hydrogen in our tests, none with a Hubbard U, it put 14 formation energies 0.1 eV per atom below their measured enthalpies, and made volumes 5% too small, on average. Its competing phases and elements may have used any of our builds. Put on one zero, their energies agreed within 0.13 meV per atom in nine of ten, but about one magnetic run in fifty ended in another state."}, "notes": ["The hull is built from a list of measured and predicted phases of these elements, in the same method. Most of those were relaxed by a learned potential and then loosely by DFT, which in a few left the potential's cell as it was.", "The formation energy leaves out zero-point energy, which matters with so much hydrogen, and in our tests those of compounds rich in N–H bonds lay 0.06 to 0.19 eV per atom below their measured enthalpies.", "An organic compound can lie far above the hull and still keep, since its bonds change only over high barriers.", "The groups are judged by their atoms' distances, and leave out bonds to metals.", "A label such as N1 counts that element's sites, in the structure's order.", "The formation energy is relative to N₂ molecules, H₂ molecules, hcp Zn, graphite, O₂ molecules and orthorhombic S₈.", "The gap in r²SCAN+rVV10 is typically 20 to 30% too narrow, by our tests."], "values": {"formation_energy_eV_per_atom": -0.726, "energy_above_hull_meV_per_atom": 139, "cohesive_energy_eV_per_atom": 4.01, "band_gap_eV": 5.5, "gap_is_direct": false, "least_direct_gap_eV": 5.54, "density_g_per_cm3": 1.93, "volume_Å3_per_atom": 9.11, "magnetic_order": "none", "covalent_groups_of_non_metals_per_formula_unit": {"C2H8N": 2, "SO4": 2}, "dimensions_of_bonding": 1, "is_polar": false, "nearest_neighbours_Å": {"N–H": 1.02, "H–C": 1.09, "O–S": 1.46, "Zn–O": 1.96}, "neighbours": {"N1 and N2": "2 H at 1.02 to 1.04 Å (108 to 110° apart) and 2 C at 1.48 Å (C–N–C 112 to 114°)", "H1 and H4": "1 N at 1.02 to 1.03 Å, facing 1 O at 2.01 to 2.05 Å (N–H···O 122 to 124°)", "H2": "1 N at 1.03 Å, facing 1 O at 1.79 Å (N–H···O 147°)", "H3": "1 N at 1.04 Å, facing 1 O at 1.75 Å (N–H···O 166°)", "H5, H6, H7, H8, H9 and H10": "1 C at 1.09 Å", "Zn": "4 O (2 at 1.96 and 2 at 1.97 Å) [ZnO₄ tetrahedron, angles 106 to 117°]", "C1 and C2": "3 H at 1.09 Å and 1 N at 1.48 Å", "O1, O2, O3 and O4": "1 S at 1.46 Å", "O5 and O6": "1 S at 1.51 to 1.52 Å and 1 Zn at 1.96 to 1.97 Å (S–O–Zn 116 to 123°)", "S1 and S2": "4 O at 1.46 to 1.52 Å"}, "lowest_mixture_of_other_formulas": [{"formula": "(NH4)2SO4", "space_group": "Pna2_1", "share_of_atoms": 0.455, "formation_energy_eV_per_atom": -0.92, "structure_is_from": "the Materials Project"}, {"formula": "H2O", "space_group": "R-3", "share_of_atoms": 0.364, "formation_energy_eV_per_atom": -1.067, "structure_is_from": "the Materials Project"}, {"formula": "C", "share_of_atoms": 0.121}, {"formula": "ZnS", "space_group": "F-43m", "share_of_atoms": 0.061, "formation_energy_eV_per_atom": -0.973, "structure_is_from": "the Materials Project"}], "energy_above_that_mixture_meV_per_atom": 139}, "measured": ["Measured at 223 K: a = 17.309 Å, b = 9.215 Å, c = 9.142 Å and β = 118.61° (Ogiwara et al., Chemistry of Materials, 2016; COD 4003243). The relaxed volume is 6.1% smaller. In the measured cell, the relaxed fractional coordinates put every atom but H within 0.25 Å of its measured place, and every H within 0.56 Å. A measured place of H is often rough, above all where it was found with X-rays, which hardly see H and put it too near the atom that it is bonded to.", "Measured: volume 9.70 Å³/atom (223 K, diffraction)."], "structure": {"cell": {"a": 17.098, "b": 9.171, "c": 8.833, "beta": 119.75}, "sites": [["N", "4i", 0.1521, 0, 0.4296], ["N", "4i", 0.3242, 0, 0.0903], ["H", "4i", 0.1037, 0, 0.3005], ["H", "4i", 0.2141, 0, 0.437], ["H", "4i", 0.26, 0, -0.0183], ["H", "4i", 0.3714, 0, 0.0509], ["H", "8j", 0.0847, 0.1351, 0.52], ["H", "8j", 0.0995, 0.3692, 0.6905], ["H", "8j", 0.1494, 0.2283, 0.4418], ["H", "8j", 0.1692, 0.2714, 0.885], ["H", "8j", 0.2044, 0.1362, 0.6472], ["H", "8j", 0.2189, 0.3649, 0.7752], ["Zn", "4g", 0, 0.2562, 0], ["C", "8j", 0.1471, 0.1352, 0.5156], ["C", "8j", 0.1653, 0.3661, 0.8076], ["O", "4i", 0.1357, 0, 0.1051], ["O", "4i", 0.1439, 0, 0.8377], ["O", "4i", 0.3343, 0, 0.5733], ["O", "4i", 0.4947, 0, 0.783], ["O", "8j", 0.0245, 0.1315, 0.8481], ["O", "8j", 0.1091, 0.3677, 0.1544], ["S", "4i", 0.0852, 0, 0.9147], ["S", "4i", 0.4035, 0, 0.757]], "relaxed_in": "r²SCAN+rVV10", "before_relaxation": {"source": "a measured one from the Crystallography Open Database", "space_group": "C2/m", "cell": {"a": 17.309, "b": 9.215, "c": 9.142, "beta": 118.61}, "sites": [["N", "4i", 0.1508, 0, 0.4284], ["N", "4i", 0.3292, 0, 0.1056], ["H", "4i", 0.1184, 0, 0.3153], ["H", "4i", 0.2086, 0, 0.4552], ["H", "4i", 0.2755, 0, 0.0129], ["H", "4i", 0.3711, 0, 0.0723], ["H", "8j", 0.0701, 0.1329, 0.4639], ["H", "8j", 0.1054, 0.3721, 0.6942], ["H", "8j", 0.1448, 0.2155, 0.4441], ["H", "8j", 0.1638, 0.2841, 0.86], ["H", "8j", 0.1678, 0.1345, 0.6129], ["H", "8j", 0.2089, 0.3656, 0.768], ["Zn", "4g", 0, 0.2551, 0], ["C", "8j", 0.1318, 0.1317, 0.4926], ["C", "8j", 0.1615, 0.3694, 0.7958], ["O", "4i", 0.138, 0, 0.1118], ["O", "4i", 0.1517, 0, 0.8608], ["O", "4i", 0.3316, 0, 0.595], ["O", "4i", 0.4891, 0, 0.7722], ["O", "8j", 0.033, 0.1301, 0.8663], ["O", "8j", 0.1046, 0.3697, 0.1452], ["S", "4i", 0.0916, 0, 0.9304], ["S", "4i", 0.4034, 0, 0.7648]]}}, "notes_on_the_results": {"notes": ["DFT reaches this structure both by itself and after a learned potential has taken the relaxation's first steps. No distortion of lower symmetry was looked for, except any that an order of spins or orbitals brings, so the crystal may be unstable against one.", "Its volume ends 6% smaller than in the measured structure from which it began. The calculation leaves out thermal and zero-point expansion.", "Through its 4 O, Zn shares corners with 4 S. Through its 4 O, each S shares corners with 2 Zn. That count leaves out N and C.", "The strongest bonds, judged by their lengths, form chains and separate C₂H₈N groups, and the shortest contact between those is H–O at 1.75 Å. Between atoms other than H it is N–O at 2.72 Å.", "No moments survive from a start with parallel spins.", "The band gap is indirect, from a point near k = (0, 0.34, 0.5) to Γ. The least direct gap lies at Γ. Here k is in the reciprocal axes of the conventional cell."]}, "run_times": {"relaxation_and_ground_state": ["The learned potential PET-MAD, first guess at the structure, which DFT may not use (66 atoms): 62 s on 4 vCPUs (AMD EPYC).", "r²SCAN+rVV10 single point, 2 runs (66 atoms, 16 k-points, spin-polarised): 12 to 13 s each on 16 vCPUs (AMD EPYC).", "r²SCAN+rVV10 relaxation, 3 runs (66 atoms): from 26 s (72 k-points, 2 steps) to 90 s (16 k-points, 15 steps) on 16 vCPUs, summing to 2.4 min.", "r²SCAN+rVV10 single point with band energies, 2 runs (66 atoms, 16 k-points): 26 s (bands at 37 k-points) and 41 s (bands at 65 k-points) on 16 vCPUs (AMD EPYC).", "Together these used 67 vCPU-minutes."]}}